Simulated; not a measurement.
{"formula": "GaPSe2S2", "space_group": "C2", "property": "orbital make-up of the electronic states", "method": {"name": "r²SCAN+rVV10, with Löwdin's projections of the states", "program": "our DFT code", "known_error": "In our tests on 61 crystals, our DFT code and VASP agreed within 0.05 eV on a centre and 1 point on a share nine times in ten, but another choice of orbitals often changes a share by 10 to 60% of itself, and typically moves a centre by 0.1 eV, or by 0.3 for an early metal's d and 0.7 for a metal's p."}, "notes": ["Our DFT code projects the states on free atoms' orbitals, made orthogonal by Löwdin's method, and our own script averages over energy, so counts and shares are approximate.", "A shell's centre is the mean energy of the middle 80% of its filled states, over all its element's atoms, and its marks are the means around their 10% and 90% points. Its count includes its share of the bonds, so a formally empty shell has one too.", "Energies are from the valence-band top, and states are counted down to −17 eV. A shell may have gaps between its marks, so its centre is a mean and needn't be a level. Weight in a distant band can pull a mark far out, and the centre too.", "The shares of the highest filled and the lowest empty state are means over any states that are degenerate with them. Those within 0.3 eV can differ, since a flatter band nearby can outweigh that state.", "The rest of the states lies in shells that aren't named, such as most elements' outer s, or in no orbital, as between the atoms.", "These states are calculated without spin–orbit coupling, which would split Se 4p.", "The remaining notes are on the crystal's structure and ground state.", "The gap in r²SCAN+rVV10 is typically 20 to 30% too narrow, by our tests."], "values": {"filled_shells": {"Ga 4s": {"electrons_per_atom": 1.0, "centre_eV": -7.5, "lower_mark_eV": -13.6, "upper_mark_eV": -3.5}, "Ga 4p": {"electrons_per_atom": 1.7, "centre_eV": null, "lower_mark_eV": null, "upper_mark_eV": -1.6}, "P 3p": {"electrons_per_atom": 2.9, "centre_eV": null, "lower_mark_eV": null, "upper_mark_eV": -3.5}, "Se 4p": {"electrons_per_atom": 4.3, "centre_eV": -2.3, "lower_mark_eV": -6.1, "upper_mark_eV": -0.5}, "S 3p": {"electrons_per_atom": 4.5, "centre_eV": -2.83, "lower_mark_eV": -6.7, "upper_mark_eV": -0.8}}, "shares_within_0.3_eV_of_the_valence_band_top_percent": {"Se 4p": 74, "S 3p": 23, "Ga 4p": 1, "the rest": 2}, "shares_within_0.3_eV_of_the_conduction_band_bottom_percent": {"Se 4p": 35, "S 3p": 18, "Ga 4p": 8, "P 3p": 3, "Ga 4s": 1, "the rest": 34}, "shares_of_the_highest_filled_state_percent": {"Se 4p": 75, "S 3p": 22, "Ga 4p": 1, "P 3p": 1, "the rest": 2}, "shares_of_the_lowest_empty_state_percent": {"Se 4p": 38, "S 3p": 17, "Ga 4p": 7, "Ga 4s": 2, "the rest": 35}}, "structure": {"cell": {"a": 7.932, "b": 9.078, "c": 5.547, "beta": 133.96}, "sites": [["Ga", "2a", 0, 0, 0], ["P", "2b", 0, 0.2433, 0.5], ["Se", "4c", 0.2234, 0.3724, 0.474], ["S", "4c", 0.2223, 0.1263, 0.9402]], "relaxed_in": "r²SCAN+rVV10", "starting_structure": "a calculated one from the Open Quantum Materials Database"}, "ground_state": {"method": "r²SCAN+rVV10", "program": "our DFT code", "energy_above_hull_meV_per_atom": 2, "magnetic_order": "none"}, "notes_on_the_results": {"notes": ["Part of Ga 4p lies far down, among the s bands, which pull its lower mark down to −14.0 eV, and can pull its centre too, which comes out at −5.91 eV, so neither is given as a value.", "Part of P 3p lies far down, among the s bands, which pull its lower mark down to −13.2 eV, and can pull its centre too, which comes out at −7.13 eV, so neither is given as a value."]}, "run_times": {"this_property": ["Our DFT code, r²SCAN+rVV10 single point with density of states (6 atoms, 6×6×6 k-mesh, 12×12×12 k-mesh for the density of states): 29 s on 16 vCPUs (AMD EPYC)."]}}